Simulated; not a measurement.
{"formula": "Bi(SO4)(OH)", "space_group": "P2_1/c", "property": "electric field gradients and quadrupole couplings", "method": {"name": "r²SCAN", "program": "dft", "known_error": "In our tests on 74 crystals, 83 quadrupole couplings of various elements lay typically 10% from the measured ones, and within 25% four times in five, though small ones can be far off."}, "notes": ["The gradients are for atoms at rest. Vzz is the tensor's principal value of largest size. A coupling is the size of eQVzz/h, for the isotope's tabulated quadrupole moment Q (Stone, IAEA, INDC(NDS)-0833, 2021, and for Bi arXiv:2503.19488). A site's number counts its element's sites in the structure's order. The gradients are calculated with harder PAW data than usual, which can change the gradients at elements other than Bi by about a tenth.", "Spin–orbit coupling is left out, which can move the gradients at and beside Bi. In our tests it moved some heavy elements' by next to nothing, and Bi's in Bi₂Se₃ by over half.", "Our tests had no ²H. Where water or a CH₃, NH₃ or NH₄ group turns, a measured coupling is an average, and can be far smaller.", "The remaining notes are on the crystal's structure and ground state.", "With spin–orbit coupling a gap in r²SCAN is usually too narrow, so it needn't be nearer the real one than the gap without."], "caution": "Some of these results are doubtful; see the notes after them.", "values": {"sites": {"Bi": {"Vzz_1e21_V_per_m2": -39.7, "asymmetry": 0.29, "Vzz_axis": "towards a neighbouring O", "isotope": "209Bi", "quadrupole_coupling_size_MHz": 405, "highest_NQR_line_MHz": 67.1}, "H": {"Vzz_1e21_V_per_m2": 3.81, "asymmetry": 0.04, "isotope": "2H", "quadrupole_coupling_size_MHz": 0.263, "highest_NQR_line_MHz": 0.2}, "S": {"Vzz_1e21_V_per_m2": 2.09, "asymmetry": 0.26, "isotope": "33S", "quadrupole_coupling_size_MHz": 3.51, "highest_NQR_line_MHz": 1.77}, "O1": {"Vzz_1e21_V_per_m2": 9.72, "asymmetry": 0.84, "isotope": "17O", "quadrupole_coupling_size_MHz": 6.01, "highest_NQR_line_MHz": 1.63}, "O2": {"Vzz_1e21_V_per_m2": 13.9, "asymmetry": 0.46, "isotope": "17O", "quadrupole_coupling_size_MHz": 8.58, "highest_NQR_line_MHz": 2.48}, "O3": {"Vzz_1e21_V_per_m2": 13.8, "asymmetry": 0.09, "isotope": "17O", "quadrupole_coupling_size_MHz": 8.57, "highest_NQR_line_MHz": 2.57}, "O4": {"Vzz_1e21_V_per_m2": 13.5, "asymmetry": 0.14, "isotope": "17O", "quadrupole_coupling_size_MHz": 8.34, "highest_NQR_line_MHz": 2.49}, "O5": {"Vzz_1e21_V_per_m2": 13.5, "asymmetry": 0.21, "isotope": "17O", "quadrupole_coupling_size_MHz": 8.37, "highest_NQR_line_MHz": 2.49}}}, "structure": {"cell": {"a": 4.672, "b": 12.466, "c": 6.929, "beta": 112.6}, "sites": [["Bi", "4e", 0.1282, 0.0645, 0.305], ["H", "4e", 0.1804, 0.6546, 0.968], ["S", "4e", 0.4027, 0.1448, 0.8736], ["O", "4e", 0.1959, 0.5845, 0.0333], ["O", "4e", 0.2103, 0.0623, 0.9299], ["O", "4e", 0.2148, 0.242, 0.8046], ["O", "4e", 0.3149, 0.6671, 0.4421], ["O", "4e", 0.4802, 0.1016, 0.7009]], "relaxed_in": "r²SCAN", "starting_structure": "a guess, made by putting other elements into another crystal's structure, and relaxing or resizing it with learned potentials"}, "ground_state": {"method": "r²SCAN", "program": "dft", "energy_above_hull_meV_per_atom": 0, "magnetic_order": "none"}, "notes_on_the_results": {"notes": ["By Löwdin's projections, Bi's p orbital along the axis of Vzz holds 0.52 electrons, and the two across it 0.45 each on average. These counts move charge from anions to cations, so they compare only between sites with like neighbours, and to about 0.03 electron. In our tests an imbalance of under 0.2 electron followed the gradient poorly.", "Where the asymmetry is near 1, Vzz's sign and axis say little.", "The remaining notes are on the crystal's structure and ground state.", "Without spin–orbit coupling, a wide gap in r²SCAN of an oxide of Bi is typically within about 10% of the measured edge of absorption."]}, "run_times": {"this_property": ["r²SCAN single point with electric field gradients (32 atoms, 108 k-points, 800 eV cutoff): 26 s on 16 vCPUs (AMD EPYC).", "r²SCAN single point (32 atoms, 108 k-points): 30 s on 16 vCPUs (Intel Xeon).", "Together these used 15 vCPU-minutes."]}}